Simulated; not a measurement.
{"formula": "Cs2NpI4Cl2", "space_group": "C2/m", "property": "refractive index and optical absorption", "method": {"name": "r²SCAN+rVV10 by independent particles, moved to HSE06's gap, without excitons, local fields, phonons or spin–orbit coupling", "program": "dft", "known_error": "We have no test on magnets, and in our tests on 54 other crystals with direct gaps over 1.2 eV, it missed the refractive index measured below the gap by 3% on average."}, "notes": ["In a magnet one shift for all transitions is crude, and those within an ion's own shell, which colour many such crystals, are missing. With Np, spin–orbit coupling could lower the edge by anything from almost nothing to about 1.2 eV, and no value from this spectrum is corrected for that. If p, d or f levels of Np and I form a band edge, spin–orbit coupling mixes them, which can brighten a weak or forbidden transition, though not one that parity forbids, and can shrink the spread between polarisations. r²SCAN+rVV10 misplaces the f levels of Np, so the transitions from or to them are unreliable.", "Spin–orbit coupling, which is left out, splits a partly filled f shell, and may change the gap and this spectrum markedly.", "The onsets share the error of HSE06's gap. We have no test on such magnets, and in our tests on four magnetic dioxides of actinides HSE06 missed the measured gap by 0.3 eV on average.", "The remaining notes are on the crystal's structure and ground state.", "A partly filled 5f shell has several states in r²SCAN, and a calculation can end in one that is up to 0.1 eV per atom above the lowest, with another gap and another ranking of the magnetic orders.", "The ground state's moments on neptunium are the spins alone, without the orbital moments that spin–orbit coupling brings. The real moments on neptunium, and their order, may be quite different, or they may vanish.", "r²SCAN puts the filled 5f levels of neptunium too high and the empty ones too low, so the real gap may be much wider than r²SCAN's, as it was by 1.5 to 2 eV in our tests of three dioxides.", "r²SCAN+rVV10 can choose the wrong magnetic order, or give one to a crystal that really has none."], "values": {"refractive_index_at_long_wavelengths": 1.94, "electronic_permittivity": 3.75, "refractive_index_at_589_nm": 2.03, "refractive_index_at_589_nm_by_polarisation": {"at 49° from c": 1.92, "at 41° from a": 2.06, "along b": 2.09}, "birefringence_at_long_wavelengths": 0.112, "birefringence_at_589_nm": 0.169, "abbe_number": null, "onset_of_direct_absorption_at_1_per_μm_eV": 2.58, "onset_above_band_gap_eV": 0.18, "onset_of_direct_absorption_at_10_per_μm_eV": 3.1, "direct_absorption_at_589_nm_per_μm": 0, "efficiency_of_an_ideal_solar_cell_0.5_μm_thick_by_direct_absorption_percent": 9.7}, "structure": {"cell": {"a": 13.408, "b": 8.331, "c": 6.682, "beta": 97.92}, "sites": [["Cs", "4i", 0.3416, 0, 0.7043], ["Np", "2a", 0, 0, 0], ["I", "8j", 0.1033, 0.2559, 0.7866], ["Cl", "4i", 0.1492, 0, 0.2865]], "relaxed_in": "r²SCAN+rVV10", "starting_structure": "a calculated one from the Alexandria database"}, "ground_state": {"method": "r²SCAN+rVV10", "program": "dft", "energy_above_hull_meV_per_atom": 17, "magnetic_order": "antiferromagnetic"}, "notes_on_the_results": {"notes": ["Every transition is moved up by 0.98 eV, which makes the least direct gap 2.45 eV, as in HSE06. The band gap in HSE06 is 2.40 eV, and without phonons nothing is absorbed between the two.", "The transition across r²SCAN+rVV10's least direct gap is forbidden or nearly so: its Kane energy 2|p|²/m is under 0.01 eV. The first transition at that point whose mean Kane energy is 1 eV or more lies 2.51 eV higher.", "Some polarisation reaches 1 per μm at 2.57 eV, and at 2.97 eV all of them do, a spread of 0.40 eV. The first polarisation lies at 46° from c and the last at 29° from a, 19° apart. In between, the strongest absorption falls back to 1.4 per μm, at 2.90 eV.", "Up to 9 eV, the mean ε₂, smoothed by 0.1 eV, has 5 peaks, of which the lowest in energy and the most prominent are 1.2 at 3.2 eV, 2.6 at 5.4 eV, 3.1 at 6.1 eV and 6.2 at 8.2 eV.", "The mean index rises by 0.1456 from 656 to 486 nm, for an Abbe number of 7.1, which doesn't count, since the crystal absorbs at or near those wavelengths.", "Sunlight (AM1.5G) offers 7.5 mA/cm² above the band gap of 2.40 eV, of which a film 500 nm thick on a mirror, with no reflection at its front, absorbs 5.0. With only the radiative loss of a perfect absorber with that gap, a film's efficiency would be 9.7%."]}, "run_times": {"this_property": ["HSE06 single point with band energies, 2 runs (18 atoms, 12 k-points, bands at 7 k-points, spin-polarised): 11 to 19 min each on 32 vCPUs (Intel Xeon).", "PBEsol+U single point, 2 runs (18 atoms, 4 k-points, spin-polarised): 23 s to 6.2 min each on 4 vCPUs (Intel Xeon).", "PBEsol+U search for the lowest filling of the orbitals (18 atoms, 4 k-points, spin-polarised, light settings): 4.8 min on 4 vCPUs (Intel Xeon).", "r²SCAN+rVV10 single point with independent-particle optics, 2 runs (18 atoms, 72 k-points, spin-polarised): 6.2 min (1 k-point for the optics, 57 empty bands) and 44 min (147 empty bands, k·p interpolation between the k-points) on 16 vCPUs.", "Together these used 30 vCPU-hours."]}}